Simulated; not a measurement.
{"formula": "Cu5GaSi", "space_group": "Cmcm", "property": "orbital make-up of the electronic states", "method": {"name": "r²SCAN, with Löwdin's projections of the states", "program": "our DFT code", "known_error": "In our tests on 61 crystals, our DFT code and VASP agreed within 0.05 eV on a centre and 1 point on a share nine times in ten, but another choice of orbitals often changes a share by 10 to 60% of itself, and typically moves a centre by 0.1 eV, or by 0.3 for an early metal's d and 0.7 for a metal's p."}, "notes": ["Our DFT code projects the states on free atoms' orbitals, made orthogonal by Löwdin's method, and our own script averages over energy, so counts and shares are approximate.", "A shell's centre is the mean energy of the middle 80% of its filled states, over all its element's atoms, and its marks are the means around their 10% and 90% points. Its count includes its share of the bonds, so a formally empty shell has one too.", "Energies are from the Fermi level, and states are counted down to −12 eV, or −17 for Ga 4s, Ga 4p and Si 3p. A shell may have gaps between its marks, so its centre is a mean and needn't be a level. Weight in a distant band can pull a mark far out, and the centre too.", "Densities of states are of both spins, and are converged to about 5%, except beside narrow peaks and in dips. Those at the Fermi level are averaged over about 0.1 eV, so beside a steep edge they take in its tail.", "The rest of the states lies in shells that aren't named, such as most elements' outer s, or in no orbital, as between the atoms. Most metals' empty p shells aren't projected on, so their neighbours' counts and shares take in part of that weight."], "values": {"filled_shells": {"Cu 3d": {"electrons_per_atom": 9.7, "centre_eV": -3.76, "lower_mark_eV": -5.2, "upper_mark_eV": -2.6}, "Ga 4s": {"electrons_per_atom": 1.4, "centre_eV": -7.24, "lower_mark_eV": -9.9, "upper_mark_eV": -1.8}, "Ga 4p": {"electrons_per_atom": 2.8, "centre_eV": -4.0, "lower_mark_eV": -8.0, "upper_mark_eV": -0.7}, "Si 3p": {"electrons_per_atom": 3.4, "centre_eV": -4.65, "lower_mark_eV": -7.7, "upper_mark_eV": -1.0}}, "states_at_the_fermi_level_per_eV_per_atom": 0.24, "mean_states_per_eV_per_atom_in_ranges_from_the_fermi_level": {"−1.5 to 0 eV": 0.28, "−0.3 to 0 eV": 0.24, "0 to 0.3 eV": 0.25, "0 to 1.5 eV": 0.25}, "shares_at_the_fermi_level_percent": {"Ga 4p": 26, "Cu 3d": 26, "Si 3p": 18, "Ga 4s": 3, "the rest": 27}, "states_at_the_fermi_level_per_eV_per_atom_of_its_element": {"Cu 3d": 0.088, "Ga 4s": 0.051, "Ga 4p": 0.45, "Si 3p": 0.3}}, "structure": {"cell": {"a": 6.681, "b": 5.331, "c": 9.832}, "sites": [["Cu", "4c", 0, 0.0691, 0.25], ["Cu", "16h", 0.2072, 0.3493, 0.1098], ["Ga", "4c", 0, 0.6293, 0.25], ["Si", "4a", 0, 0, 0]], "relaxed_in": "r²SCAN", "starting_structure": "a calculated one from the Alexandria database"}, "ground_state": {"method": "r²SCAN", "program": "our DFT code", "energy_above_hull_meV_per_atom": 74, "magnetic_order": "none"}, "notes_on_the_results": {"notes": ["Within 1.5 eV of the Fermi level the density of states, per eV and atom and averaged over about 0.1 eV, is highest (0.39) at the lower end of that range. Within 1.5 eV of the Fermi level it is lowest (0.20) at −0.40 eV."]}, "run_times": {"this_property": ["Our DFT code, r²SCAN single point with density of states (14 atoms, 324 k-points, 1,792-point k-mesh for the density of states): 51 s on 16 vCPUs (Intel Xeon)."]}}